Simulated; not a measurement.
{"material": "ErH₂ on CdSe(10-10)", "family": "metallic compounds on III–V and II–VI semiconductors", "design": {"semiconductor": "CdSe", "face": "(10-10)", "contact": "ErH2"}, "name": "ErH₂ on CdSe(10-10)", "semiconductor": "CdSe", "semiconductor_face": "(10-10)", "contact": "ErH2", "contact_structure": "relaxed from COD 9009012", "contact_space_group": "Fm-3m", "spin": "none, so any magnetic order is left out", "terminating_element": null, "segregated_element": null, "method": "Periodic cells of alternating semiconductor and contact, each with two interfaces and its own orientation of the contact, which takes the strain. The learned potential PET-MAD chose each cell's endings and arrangement. Our DFT code then relaxed all but the semiconductor's middle in r²SCAN (PAW, 480 eV). A barrier joins r²SCAN's Fermi level to the bulk's HSE06 band edges through the electrostatic potential in that middle, with spin–orbit coupling in the valence edge. It and the interface energy are means of the cell's two interfaces. The interface energy is against the bulk semiconductor and the strained contact, whose strain energy is the learned potential's, at the chemical potentials given, which are in the middle of any range that is left free, and against the pure element for any added atoms. That with no reservoir has each cell at the potentials that favour it least, of those that the two crystals allow. A relaxation has settled once its forces are under 0.12 eV/Å and the next step promises under 0.03 eV, or once they are under 0.35 eV/Å and two steps have gained under 0.03 eV.", "check_against_measurements": {"summary": "This method failed its comparison with measurements on such contacts. Against 47 published barriers of cleanly laid contacts on III–V crystals, nearly all pure metals and two on an antimony-covered face, it was 0.30 eV off (root mean square), and 0.19 eV too low on average. The difference between two contacts on one crystal was 0.22 eV off, which is worse than the 0.17 eV of predicting none, though the difference between two semiconductors under one metal did beat that. These compounds, the ordered alloys and interface energies are unchecked. So these values are this method's, and aren't known to be a real contact's.", "properties": {}}, "known_limit": "Where our DFT code holds a lanthanide's 4f shell in the core, it uses pslibrary's PAW files with an added f projector. That projector was set by agreement with VASP, so a repeat in VASP isn't wholly independent.", "notes": ["the 4f electrons of Er are held in the core, as for a trivalent atom", "every interface is clean and at 0 K; the search lets the outer 3 to 4 Å of each crystal mix, which for a reactive metal can take up most or all of the contact, as that may be only 11 Å thick", "the search is short and can miss the lowest arrangement, and the barriers have no image lowering or band bending", "the k-mesh is shifted to leave out the zone's centre, so states at a band's very edge aren't sampled; a negative barrier means that the Fermi level lies in the band, and its size is rough", "VASP supplied the band edges' small steps from the k-mesh to the true extrema, and the spin–orbit shift", "the learned potential was given Y in place of Er", "the comparison with measurements above has no II–VI crystal; in a separate one, electron barriers on ZnS, ZnTe and CdTe were nearly 0.4 eV too low"], "caution": "Some of these results are doubtful; see the notes after them.", "electron_barrier_eV": -0.48, "hole_barrier_eV": 1.9, "hse06_band_gap_eV": 1.41, "interface_energy_J_per_m2": -0.79, "interface_energy_with_no_reservoir_J_per_m2": 0.28, "values_are": "means over the cells", "cells_without_a_result": 0, "barrier_standard_error_eV": 0.16, "barrier_standard_error_is": "from the difference between a cell's two interfaces", "chemical_potentials_against_the_elements_eV": {"Cd": -0.76, "Se": -0.76, "Er": -1.21, "H": -0.61}, "cells": [{"contact_face": "(100)", "contact_strains_percent": [3.2, -1.7], "area_angstrom2": 92.4, "formula": "H70Cd38Er43Se44", "electron_barrier_eV": -0.49, "hole_barrier_eV": 1.9, "interface_energy_J_per_m2": -0.92, "rough_electron_barriers_at_the_semiconductors_upper_and_lower_faces_from_the_field_in_its_middle_eV": [-0.8, -0.18], "depth_of_the_deepest_atom_whose_bonding_differs_from_the_bulks_angstrom": 5.2, "k_mesh": [4, 2, 1], "largest_force_eV_per_angstrom": 0.046, "relaxation_settled": true, "thickest_mixed_layer_angstrom": 1.9, "contact_atoms": 113, "contact_atoms_over_3.6_angstrom_from_the_semiconductors": 70, "structure_from_the_learned_potential": {"lattice_angstrom": [[4.346, 7.089, 0.0], [-8.692, 7.089, 0.0], [-0.689, 4.606, 41.533]], "species": ["Er", "Er", "Er", "Er", "Er", "Er", "Er", "H", "H", "H", "H", "H", "H", "H", "H", "H", "H", "H", "H", "H", "H", "Er", "Er", "Er", "Er", "Er", "Er", "Er", "Se", "Se", "Se", "Se", "Se", "Se", "Cd", "Cd", "Cd", "Cd", "Se", "Cd", "Se", "Se", "Cd", "Cd", "Se", "Cd", "Cd", "Se", "Cd", "Se", "Cd", "Se", "Cd", "Se", "Cd", "Se", "Cd", "Se", "Cd", "Se", "Cd", "Se", "Cd", "Se", "Cd", "Se", "Cd", "Se", "Cd", "Se", "Cd", "Se", "Cd", "Se", "Cd", "Se", "Cd", "Se", "Cd", "Se", "Cd", "Se", "Cd", "Se", "Cd", "Se", "Cd", "Se", "Cd", "Se", "Cd", "Se", "Cd", "Se", "Cd", "Cd", "Se", "Se", "Cd", "Se", "Cd", "Cd", "Cd", "Er", "Se", "Se", "Se", "Se", "Se", "Se", "Se", "Er", "Er", "Er", "Er", "Er", "Er", "Er", "H", "H", "H", "H", "H", "H", "H", "H", "H", "H", "H", "H", "H", "H", "Er", "Er", "Er", "Er", "Er", "Er", "Er", "H", "H", "H", "H", "H", "H", "H", "H", "H", "H", "H", "H", "H", "H", "Er", "Er", "Er", "Er", "Er", "Er", "Er", "H", "H", "H", "H", "H", "H", "H", "H", "H", "H", "H", "H", "H", "H", "Er", "Er", "Er", "Er", "Er", "Er", "Er", "H", "H", "H", "H", "H", "H", "H", "H", "H", "H", "H", "H", "H", "H"], "cartesian_positions_angstrom": [[-6.323, 10.561, -17.088], [-2.62, 4.489, -17.07], [0.489, 6.524, -17.066], [-1.368, 9.564, -17.061], [-3.216, 12.593, -17.057], [-4.468, 7.528, -17.045], [-0.748, 1.454, -17.044], [-1.076, 5.501, -15.763], [-4.776, 11.562, -15.76], [1.43, 4.98, -15.76], [2.046, 7.548, -15.744], [0.82, 2.453, -15.746], [-2.915, 8.565, -15.732], [-6.02, 6.517, -15.722], [-0.444, 8.068, -15.708], [-4.173, 3.485, -15.699], [-8.493, 7.047, -15.712], [-5.406, 9.062, -15.708], [-3.549, 5.983, -15.693], [-1.693, 2.96, -15.703], [-2.283, 11.077, -15.678], [-0.12, 3.966, -14.453], [2.991, 6.006, -14.451], [-2.003, 7.021, -14.377], [1.121, 9.044, -14.371], [-6.96, 8.046, -14.354], [-3.847, 10.074, -14.329], [-5.097, 5.006, -14.28], [0.501, 6.49, -13.271], [-6.334, 10.591, -13.124], [-4.459, 7.54, -13.114], [-3.278, 12.656, -13.108], [-2.557, 4.436, -13.061], [-1.375, 9.558, -13.033], [-0.69, 1.485, -12.244], [1.094, 3.559, -10.647], [-0.281, 6.489, -10.568], [-1.683, 3.889, -10.354], [1.726, 8.4, -10.405], [-1.876, 9.091, -10.33], [-2.194, 11.338, -8.401], [2.217, 4.42, -8.325], [-2.095, 7.156, -8.269], [2.246, 7.104, -8.123], [-2.269, 4.528, -7.887], [-6.47, 6.721, -7.618], [-0.144, 10.571, -6.863], [0.048, 7.94, -6.858], [-4.332, 10.65, -6.924], [-4.294, 7.968, -6.937], [0.074, 3.664, -6.91], [0.066, 0.927, -6.926], [0.0, 7.088, -4.391], [0.0, 4.424, -4.391], [-4.346, 7.088, -4.391], [-4.346, 4.424, -4.391], [-4.346, 14.177, -4.391], [-4.346, 11.513, -4.391], [-2.173, 3.544, -3.136], [2.173, 7.968, -3.136], [-2.173, 10.633, -3.136], [-2.173, 7.968, -3.136], [-6.519, 10.633, -3.136], [-6.519, 7.968, -3.136], [2.173, 7.088, -0.627], [2.173, 4.424, -0.627], [-2.173, 7.088, -0.627], [-2.173, 4.424, -0.627], [-6.519, 7.088, -0.627], [-2.173, 11.513, -0.627], [0.0, 3.544, 0.627], [0.0, 0.879, 0.627], [0.0, 10.633, 0.627], [0.0, 7.968, 0.627], [-4.346, 10.633, 0.627], [-4.346, 7.968, 0.627], [-4.346, 14.177, 3.136], [-4.346, 11.513, 3.136], [0.0, 7.088, 3.136], [0.0, 4.424, 3.136], [-4.346, 7.088, 3.136], [-4.346, 4.424, 3.136], [-6.519, 10.633, 4.391], [-6.519, 7.968, 4.391], [-2.173, 3.544, 4.391], [2.173, 7.968, 4.391], [-2.173, 10.633, 4.391], [-2.173, 7.968, 4.391], [-6.01, 6.881, 6.694], [-2.054, 11.408, 6.926], [1.975, 7.122, 6.86], [2.071, 4.444, 6.849], [-2.21, 7.106, 6.926], [-2.229, 4.425, 6.943], [-4.379, 10.423, 7.49], [-0.12, 3.612, 8.254], [-4.313, 7.979, 8.318], [-0.068, 7.897, 8.437], [-4.236, 3.562, 8.664], [-0.714, 0.981, 8.723], [-7.301, 7.147, 10.145], [-5.163, 5.445, 10.347], [1.41, 3.66, 10.495], [1.571, 8.206, 10.703], [1.104, 5.722, 12.457], [-2.069, 3.427, 12.474], [-0.723, 8.601, 12.56], [-0.306, 0.518, 12.595], [-3.916, 6.56, 12.604], [-5.824, 9.64, 12.605], [-2.688, 11.616, 12.686], [-1.418, 6.056, 13.801], [-6.43, 7.081, 13.825], [-3.286, 9.094, 13.835], [-4.517, 4.03, 13.867], [-5.18, 12.157, 13.894], [0.39, 3.03, 13.913], [1.661, 8.106, 14.138], [-2.955, 5.05, 15.193], [1.944, 4.06, 15.205], [-0.516, 4.566, 15.204], [-4.86, 8.098, 15.187], [-2.355, 7.574, 15.201], [-1.74, 10.081, 15.22], [-3.62, 13.185, 15.226], [-7.355, 8.588, 15.235], [0.067, 7.031, 15.255], [-5.471, 5.57, 15.238], [-4.245, 10.603, 15.242], [-1.092, 2.055, 15.291], [2.606, 6.527, 15.32], [0.712, 9.666, 15.324], [-3.923, 6.571, 16.562], [-2.678, 11.627, 16.556], [-5.784, 9.603, 16.576], [-0.83, 8.588, 16.616], [1.035, 5.545, 16.622], [-0.192, 0.492, 16.628], [-2.062, 3.549, 16.627], [0.725, 9.616, 17.885], [-5.475, 5.559, 17.843], [-7.328, 8.601, 17.865], [-0.511, 4.547, 17.885], [-2.384, 7.577, 17.859], [-4.228, 10.618, 17.845], [2.599, 6.564, 17.885], [-3.006, 5.07, 17.921], [-4.854, 8.084, 17.897], [1.983, 4.024, 17.921], [0.105, 7.073, 17.936], [-1.758, 10.124, 17.912], [-3.6, 13.135, 17.911], [-1.129, 2.017, 17.939], [-1.445, 6.064, 19.225], [-3.304, 9.099, 19.208], [-5.156, 12.13, 19.213], [1.665, 8.086, 19.222], [-4.55, 4.042, 19.216], [-6.401, 7.071, 19.207], [0.428, 3.022, 19.223], [-2.995, 5.052, 20.515], [-4.853, 8.088, 20.505], [1.982, 4.038, 20.512], [0.113, 7.075, 20.518], [-1.753, 10.114, 20.509], [-3.607, 13.15, 20.506], [-1.127, 2.013, 20.516], [-2.375, 7.585, 20.558], [-4.229, 10.617, 20.554], [2.601, 6.564, 20.556], [0.732, 9.611, 20.559], [-5.478, 5.559, 20.556], [-7.331, 8.59, 20.554], [-0.507, 4.544, 20.562], [-0.818, 8.593, 21.851], [-2.681, 11.63, 21.85], [-0.19, 0.488, 21.846], [-2.057, 3.53, 21.854], [-3.924, 6.568, 21.85], [-5.781, 9.605, 21.847], [1.051, 5.55, 21.851], [-2.374, 7.585, 23.142], [-4.235, 10.624, 23.149], [2.611, 6.556, 23.143], [0.734, 9.613, 23.146], [-5.478, 5.56, 23.146], [-7.334, 8.599, 23.146], [-0.497, 4.537, 23.149], [-1.752, 10.115, 23.2], [-3.611, 13.149, 23.206], [-1.114, 2.013, 23.195], [-2.998, 5.048, 23.196], [-4.858, 8.088, 23.199], [1.986, 4.037, 23.207], [0.121, 7.074, 23.192]]}, "structure_relaxed_in_r2scan": {"lattice_angstrom": [[4.346, 7.089, 0.0], [-8.692, 7.089, 0.0], [-0.696, 4.593, 41.22]], "species": ["Er", "Er", "Er", "Er", "Er", "Er", "Er", "H", "H", "H", "H", "H", "H", "H", "H", "H", "H", "H", "H", "H", "H", "Er", "Er", "Er", "Er", "Er", "Er", "Er", "Se", "Se", "Se", "Se", "Se", "Se", "Cd", "Cd", "Cd", "Cd", "Se", "Cd", "Se", "Se", "Cd", "Cd", "Se", "Cd", "Cd", "Se", "Cd", "Se", "Cd", "Se", "Cd", "Se", "Cd", "Se", "Cd", "Se", "Cd", "Se", "Cd", "Se", "Cd", "Se", "Cd", "Se", "Cd", "Se", "Cd", "Se", "Cd", "Se", "Cd", "Se", "Cd", "Se", "Cd", "Se", "Cd", "Se", "Cd", "Se", "Cd", "Se", "Cd", "Se", "Cd", "Se", "Cd", "Se", "Cd", "Se", "Cd", "Se", "Cd", "Cd", "Se", "Se", "Cd", "Se", "Cd", "Cd", "Cd", "Er", "Se", "Se", "Se", "Se", "Se", "Se", "Se", "Er", "Er", "Er", "Er", "Er", "Er", "Er", "H", "H", "H", "H", "H", "H", "H", "H", "H", "H", "H", "H", "H", "H", "Er", "Er", "Er", "Er", "Er", "Er", "Er", "H", "H", "H", "H", "H", "H", "H", "H", "H", "H", "H", "H", "H", "H", "Er", "Er", "Er", "Er", "Er", "Er", "Er", "H", "H", "H", "H", "H", "H", "H", "H", "H", "H", "H", "H", "H", "H", "Er", "Er", "Er", "Er", "Er", "Er", "Er", "H", "H", "H", "H", "H", "H", "H", "H", "H", "H", "H", "H", "H", "H"], "cartesian_positions_angstrom": [[-6.321, 10.577, -17.041], [-2.62, 4.499, -17.015], [0.486, 6.534, -17.013], [-1.371, 9.568, -17.004], [-3.217, 12.61, -17.014], [-4.474, 7.534, -16.997], [-0.751, 1.46, -17.001], [-1.084, 5.503, -15.737], [-4.762, 11.564, -15.741], [1.432, 4.987, -15.73], [2.066, 7.568, -15.714], [0.801, 2.448, -15.712], [-2.918, 8.578, -15.703], [-6.017, 6.515, -15.699], [-0.469, 8.081, -15.67], [-4.184, 3.499, -15.671], [-8.502, 7.075, -15.671], [-5.394, 9.075, -15.677], [-3.55, 5.983, -15.653], [-1.678, 2.955, -15.667], [-2.292, 11.086, -15.643], [-0.112, 3.986, -14.492], [2.995, 6.009, -14.507], [-2.01, 7.031, -14.426], [1.11, 9.054, -14.437], [-6.952, 8.054, -14.406], [-3.856, 10.08, -14.372], [-5.108, 5.022, -14.336], [0.514, 6.516, -13.348], [-6.341, 10.606, -13.199], [-4.462, 7.535, -13.167], [-3.292, 12.685, -13.144], [-2.543, 4.412, -13.125], [-1.384, 9.578, -13.09], [-0.628, 1.472, -12.231], [1.097, 3.181, -10.596], [-0.173, 6.328, -10.609], [-1.655, 3.935, -10.367], [1.657, 8.431, -10.466], [-1.761, 8.972, -10.4], [-2.199, 11.363, -8.391], [2.192, 4.464, -8.354], [-2.132, 7.188, -8.315], [2.237, 7.177, -8.191], [-2.287, 4.55, -7.867], [-6.485, 6.741, -7.634], [-0.155, 10.564, -6.89], [0.033, 7.929, -6.855], [-4.368, 10.683, -6.975], [-4.325, 7.996, -6.909], [0.066, 3.695, -6.944], [0.052, 0.951, -6.907], [0.0, 7.088, -4.391], [0.0, 4.424, -4.391], [-4.346, 7.088, -4.391], [-4.346, 4.424, -4.391], [-4.346, 14.177, -4.391], [-4.346, 11.513, -4.391], [-2.173, 3.544, -3.136], [2.173, 7.968, -3.136], [-2.173, 10.633, -3.136], [-2.173, 7.968, -3.136], [-6.519, 10.633, -3.136], [-6.519, 7.968, -3.136], [2.173, 7.088, -0.627], [2.173, 4.424, -0.627], [-2.173, 7.088, -0.627], [-2.173, 4.424, -0.627], [-6.519, 7.088, -0.627], [-2.173, 11.513, -0.627], [0.0, 3.544, 0.627], [0.0, 0.879, 0.627], [0.0, 10.633, 0.627], [0.0, 7.968, 0.627], [-4.346, 10.633, 0.627], [-4.346, 7.968, 0.627], [-4.346, 14.177, 3.136], [-4.346, 11.513, 3.136], [0.0, 7.088, 3.136], [0.0, 4.424, 3.136], [-4.346, 7.088, 3.136], [-4.346, 4.424, 3.136], [-6.519, 10.633, 4.391], [-6.519, 7.968, 4.391], [-2.173, 3.544, 4.391], [2.173, 7.968, 4.391], [-2.173, 10.633, 4.391], [-2.173, 7.968, 4.391], [-6.022, 6.927, 6.741], [-2.062, 11.452, 6.911], [1.934, 7.165, 6.924], [2.028, 4.466, 6.838], [-2.162, 7.114, 6.992], [-2.2, 4.427, 6.954], [-4.405, 10.485, 7.449], [-0.126, 3.565, 8.349], [-4.3, 8.051, 8.29], [-0.063, 7.947, 8.537], [-4.263, 3.606, 8.669], [-0.784, 0.922, 8.861], [-7.276, 7.169, 10.219], [-5.124, 5.492, 10.419], [1.36, 3.625, 10.606], [1.577, 8.174, 10.897], [1.098, 5.715, 12.581], [-2.068, 3.423, 12.609], [-0.744, 8.591, 12.686], [-0.304, 0.499, 12.707], [-3.906, 6.555, 12.746], [-5.827, 9.624, 12.718], [-2.695, 11.598, 12.786], [-1.424, 6.052, 13.949], [-6.431, 7.061, 13.943], [-3.292, 9.093, 13.975], [-4.533, 4.025, 13.981], [-5.177, 12.143, 14.004], [0.396, 3.009, 14.035], [1.656, 8.1, 14.242], [-2.967, 5.026, 15.24], [1.948, 4.062, 15.248], [-0.511, 4.557, 15.254], [-4.875, 8.087, 15.227], [-2.353, 7.565, 15.258], [-1.737, 10.083, 15.262], [-3.625, 13.168, 15.258], [-7.357, 8.571, 15.273], [0.075, 7.029, 15.294], [-5.476, 5.559, 15.284], [-4.249, 10.594, 15.286], [-1.105, 2.033, 15.322], [2.606, 6.52, 15.353], [0.708, 9.66, 15.356], [-3.93, 6.562, 16.61], [-2.682, 11.624, 16.606], [-5.785, 9.6, 16.616], [-0.839, 8.583, 16.642], [1.035, 5.538, 16.651], [-0.191, 0.489, 16.652], [-2.065, 3.54, 16.653], [0.722, 9.614, 17.862], [-5.48, 5.55, 17.826], [-7.332, 8.588, 17.847], [-0.513, 4.541, 17.864], [-2.384, 7.572, 17.84], [-4.237, 10.611, 17.832], [2.597, 6.553, 17.863], [-3.008, 5.055, 17.893], [-4.86, 8.08, 17.874], [1.981, 4.024, 17.898], [0.101, 7.066, 17.914], [-1.758, 10.115, 17.887], [-3.607, 13.135, 17.887], [-1.13, 2.012, 17.918], [-1.448, 6.062, 19.133], [-3.312, 9.094, 19.127], [-5.161, 12.127, 19.138], [1.66, 8.084, 19.151], [-4.556, 4.037, 19.141], [-6.405, 7.069, 19.127], [0.423, 3.016, 19.142], [-2.994, 5.045, 20.41], [-4.862, 8.085, 20.401], [1.976, 4.033, 20.401], [0.103, 7.064, 20.404], [-1.759, 10.106, 20.404], [-3.61, 13.148, 20.4], [-1.132, 2.009, 20.401], [-2.376, 7.577, 20.45], [-4.233, 10.608, 20.445], [2.597, 6.56, 20.44], [0.724, 9.608, 20.445], [-5.486, 5.554, 20.451], [-7.334, 8.584, 20.443], [-0.515, 4.544, 20.449], [-0.824, 8.59, 21.709], [-2.69, 11.629, 21.71], [-0.197, 0.485, 21.702], [-2.064, 3.526, 21.717], [-3.936, 6.563, 21.708], [-5.789, 9.604, 21.707], [1.049, 5.549, 21.71], [-2.377, 7.576, 22.943], [-4.242, 10.611, 22.955], [2.609, 6.551, 22.95], [0.722, 9.608, 22.945], [-5.488, 5.556, 22.948], [-7.342, 8.592, 22.954], [-0.504, 4.541, 22.945], [-1.761, 10.106, 22.998], [-3.619, 13.15, 23.007], [-1.117, 2.003, 22.997], [-3.003, 5.046, 22.993], [-4.867, 8.086, 22.996], [1.982, 4.033, 23.007], [0.108, 7.065, 22.993]]}}, {"contact_face": "(311)", "contact_strains_percent": [4.4, 2.6], "area_angstrom2": 92.4, "formula": "H64Cd36Er37Se42", "electron_barrier_eV": -0.48, "hole_barrier_eV": 1.89, "interface_energy_J_per_m2": -0.67, "rough_electron_barriers_at_the_semiconductors_upper_and_lower_faces_from_the_field_in_its_middle_eV": [-0.41, -0.55], "depth_of_the_deepest_atom_whose_bonding_differs_from_the_bulks_angstrom": 4.1, "k_mesh": [4, 2, 1], "largest_force_eV_per_angstrom": 0.044, "relaxation_settled": true, "thickest_mixed_layer_angstrom": 3.0, "contact_atoms": 101, "contact_atoms_over_3.6_angstrom_from_the_semiconductors": 50, "structure_from_the_learned_potential": {"lattice_angstrom": [[4.346, 7.089, 0.0], [-8.692, 7.089, 0.0], [3.203, 1.791, 37.586]], "species": ["Er", "Er", "Er", "Er", "H", "H", "H", "H", "H", "H", "H", "H", "Er", "H", "Er", "Er", "Er", "H", "H", "H", "H", "H", "H", "H", "Er", "Er", "Er", "Er", "Se", "Se", "Se", "Se", "Cd", "Se", "Cd", "Cd", "Cd", "Er", "Se", "Cd", "Se", "Cd", "Se", "Cd", "Se", "Cd", "Se", "Cd", "Se", "Cd", "Se", "Cd", "Se", "Cd", "Se", "Cd", "Se", "Cd", "Se", "Cd", "Se", "Cd", "Se", "Cd", "Se", "Cd", "Se", "Cd", "Se", "Cd", "Se", "Cd", "Se", "Cd", "Se", "Cd", "Se", "Cd", "Se", "Cd", "Se", "Cd", "Se", "Cd", "Se", "Cd", "Se", "Cd", "Se", "Cd", "Se", "Cd", "Se", "Se", "Se", "Cd", "Cd", "Cd", "Cd", "Se", "Cd", "Se", "Se", "Se", "Se", "Se", "Se", "Er", "Er", "Er", "Er", "H", "H", "H", "H", "H", "H", "H", "Er", "Er", "H", "Er", "Er", "H", "H", "H", "H", "H", "H", "H", "H", "Er", "Er", "Er", "Er", "H", "H", "H", "H", "H", "H", "H", "H", "Er", "Er", "Er", "Er", "H", "H", "H", "H", "H", "H", "H", "H", "Er", "Er", "Er", "Er", "H", "H", "H", "H", "H", "H", "H", "H", "Er", "Er", "Er", "Er", "H", "H", "H", "H", "H", "H", "H", "H"], "cartesian_positions_angstrom": [[-4.295, 11.965, -15.658], [-3.177, 8.396, -15.649], [-2.127, 4.858, -15.594], [-1.049, 1.331, -15.58], [-6.533, 5.487, -15.23], [1.046, 1.962, -15.218], [-1.087, 9.029, -15.173], [-0.026, 5.497, -15.113], [-3.249, 10.343, -14.519], [4.317, 6.778, -14.452], [-2.175, 6.765, -14.385], [-1.157, 3.247, -14.354], [-6.47, 7.443, -13.992], [-5.961, 9.543, -13.891], [-1.02, 10.991, -13.894], [1.125, 3.896, -13.859], [0.021, 7.432, -13.788], [-4.866, 5.995, -13.782], [-4.252, 8.086, -13.717], [0.539, 9.51, -13.651], [-5.355, 11.67, -13.693], [2.229, 8.075, -13.61], [-3.182, 4.548, -13.574], [1.512, 5.949, -13.442], [-4.316, 9.993, -12.615], [3.29, 6.439, -12.442], [-3.308, 6.479, -12.392], [-2.231, 2.887, -12.32], [-2.852, 12.42, -12.095], [0.384, 1.746, -12.117], [-1.818, 8.874, -12.037], [-0.756, 5.229, -11.889], [-5.817, 7.811, -10.832], [1.452, 7.719, -10.67], [2.276, 3.84, -10.601], [-4.83, 4.215, -10.587], [-3.371, 7.063, -9.221], [-0.349, 6.04, -9.125], [-2.11, 3.995, -8.226], [2.162, 8.305, -8.125], [-2.117, 11.535, -8.351], [-6.447, 7.187, -8.242], [1.961, 4.68, -8.117], [-0.149, 10.676, -6.864], [-0.212, 7.916, -6.999], [-4.293, 10.701, -6.941], [-4.329, 8.07, -6.847], [0.114, 3.365, -6.748], [0.055, 0.751, -6.92], [0.0, 7.088, -4.391], [0.0, 4.424, -4.391], [-4.346, 7.088, -4.391], [-4.346, 4.424, -4.391], [-4.346, 14.177, -4.391], [-4.346, 11.513, -4.391], [-2.173, 3.544, -3.136], [2.173, 7.968, -3.136], [-2.173, 10.633, -3.136], [-2.173, 7.968, -3.136], [-6.519, 10.633, -3.136], [-6.519, 7.968, -3.136], [2.173, 7.088, -0.627], [2.173, 4.424, -0.627], [-2.173, 7.088, -0.627], [-2.173, 4.424, -0.627], [-6.519, 7.088, -0.627], [-2.173, 11.513, -0.627], [0.0, 3.544, 0.627], [0.0, 0.879, 0.627], [0.0, 10.633, 0.627], [0.0, 7.968, 0.627], [-4.346, 10.633, 0.627], [-4.346, 7.968, 0.627], [-4.346, 14.177, 3.136], [-4.346, 11.513, 3.136], [0.0, 7.088, 3.136], [0.0, 4.424, 3.136], [-4.346, 7.088, 3.136], [-4.346, 4.424, 3.136], [-6.519, 10.633, 4.391], [-6.519, 7.968, 4.391], [-2.173, 3.544, 4.391], [2.173, 7.968, 4.391], [-2.173, 10.633, 4.391], [-2.173, 7.968, 4.391], [-6.511, 6.938, 6.804], [-2.175, 11.395, 6.918], [2.218, 7.048, 6.875], [2.213, 4.388, 7.018], [-2.228, 7.084, 6.858], [-2.269, 4.386, 6.923], [-0.07, 3.337, 7.769], [-4.43, 7.995, 8.038], [0.028, 7.942, 8.112], [0.079, 0.774, 8.196], [-4.275, 10.641, 8.34], [-4.429, 3.523, 8.651], [-4.43, 5.977, 9.745], [-0.417, 6.275, 10.017], [-3.629, 11.239, 10.893], [0.235, 0.532, 10.873], [-1.231, 3.937, 10.997], [-2.402, 7.612, 11.172], [-5.761, 6.598, 12.317], [0.893, 6.59, 12.315], [1.839, 2.977, 12.368], [-0.28, 10.074, 12.4], [-4.298, 8.982, 12.584], [-3.202, 5.353, 12.615], [-5.35, 12.442, 12.671], [-2.069, 1.874, 12.676], [-1.492, 5.858, 13.751], [3.262, 7.287, 13.887], [-4.351, 10.85, 13.897], [-2.164, 3.761, 13.91], [-3.281, 7.254, 13.924], [-2.693, 9.407, 13.931], [-3.718, 12.94, 13.927], [-1.137, 7.921, 14.0], [-0.006, 4.388, 14.021], [-0.512, 2.308, 14.047], [-2.163, 11.482, 14.05], [-7.614, 7.936, 14.103], [-5.346, 8.613, 14.66], [-4.302, 5.065, 14.654], [1.188, 8.586, 14.656], [2.23, 5.058, 14.664], [0.042, 6.333, 15.361], [-6.47, 6.336, 15.406], [-1.063, 9.885, 15.403], [1.136, 2.8, 15.424], [-3.307, 3.407, 15.769], [-5.461, 10.504, 15.803], [-4.367, 6.969, 15.796], [2.148, 6.962, 15.818], [-2.167, 7.616, 16.079], [-3.252, 11.166, 16.08], [-0.003, 0.524, 16.11], [-1.083, 4.074, 16.076], [-4.323, 8.919, 16.936], [3.28, 5.365, 16.943], [-2.156, 1.83, 16.931], [-3.237, 5.359, 16.92], [-1.085, 5.998, 17.318], [-2.167, 9.548, 17.324], [-3.257, 13.094, 17.34], [-0.001, 2.466, 17.334], [-0.018, 10.184, 17.718], [-5.458, 6.648, 17.732], [-6.545, 10.198, 17.738], [1.059, 6.639, 17.73], [-2.179, 11.483, 18.489], [-7.621, 7.945, 18.505], [-0.01, 4.396, 18.497], [-1.088, 7.938, 18.479], [1.082, 8.576, 18.888], [-4.348, 5.035, 18.876], [-5.446, 8.589, 18.894], [2.161, 5.04, 18.908], [-2.177, 5.674, 19.284], [-3.271, 9.232, 19.288], [-4.364, 12.779, 19.301], [-1.098, 2.139, 19.301], [-4.333, 6.981, 20.027], [-5.44, 10.526, 20.066], [2.172, 6.98, 20.076], [-3.24, 3.435, 20.031], [-1.105, 4.062, 20.464], [-2.188, 7.608, 20.432], [-3.287, 11.164, 20.451], [-0.032, 0.532, 20.474], [-0.031, 8.242, 20.85], [-5.468, 4.707, 20.83], [-6.573, 8.276, 20.85], [1.041, 4.71, 20.873], [-2.169, 9.551, 21.644], [-3.295, 13.104, 21.699], [-0.045, 2.459, 21.752], [-1.099, 6.004, 21.707]]}, "structure_relaxed_in_r2scan": {"lattice_angstrom": [[4.346, 7.089, 0.0], [-8.692, 7.089, 0.0], [3.118, 1.783, 37.272]], "species": ["Er", "Er", "Er", "Er", "H", "H", "H", "H", "H", "H", "H", "H", "Er", "H", "Er", "Er", "Er", "H", "H", "H", "H", "H", "H", "H", "Er", "Er", "Er", "Er", "Se", "Se", "Se", "Se", "Cd", "Se", "Cd", "Cd", "Cd", "Er", "Se", "Cd", "Se", "Cd", "Se", "Cd", "Se", "Cd", "Se", "Cd", "Se", "Cd", "Se", "Cd", "Se", "Cd", "Se", "Cd", "Se", "Cd", "Se", "Cd", "Se", "Cd", "Se", "Cd", "Se", "Cd", "Se", "Cd", "Se", "Cd", "Se", "Cd", "Se", "Cd", "Se", "Cd", "Se", "Cd", "Se", "Cd", "Se", "Cd", "Se", "Cd", "Se", "Cd", "Se", "Cd", "Se", "Cd", "Se", "Cd", "Se", "Se", "Se", "Cd", "Cd", "Cd", "Cd", "Se", "Cd", "Se", "Se", "Se", "Se", "Se", "Se", "Er", "Er", "Er", "Er", "H", "H", "H", "H", "H", "H", "H", "Er", "Er", "H", "Er", "Er", "H", "H", "H", "H", "H", "H", "H", "H", "Er", "Er", "Er", "Er", "H", "H", "H", "H", "H", "H", "H", "H", "Er", "Er", "Er", "Er", "H", "H", "H", "H", "H", "H", "H", "H", "Er", "Er", "Er", "Er", "H", "H", "H", "H", "H", "H", "H", "H", "Er", "Er", "Er", "Er", "H", "H", "H", "H", "H", "H", "H", "H"], "cartesian_positions_angstrom": [[-4.229, 11.992, -15.556], [-3.101, 8.42, -15.548], [-2.074, 4.878, -15.53], [-0.987, 1.339, -15.494], [-6.474, 5.493, -15.148], [1.093, 1.948, -15.138], [-1.024, 9.036, -15.105], [0.016, 5.493, -15.044], [-3.225, 10.351, -14.48], [4.296, 6.774, -14.382], [-2.156, 6.752, -14.332], [-1.15, 3.246, -14.298], [-6.448, 7.442, -13.941], [-6.004, 9.526, -13.773], [-1.019, 10.998, -13.886], [1.129, 3.888, -13.853], [0.028, 7.436, -13.806], [-4.912, 5.967, -13.632], [-4.265, 8.075, -13.726], [0.508, 9.503, -13.56], [-5.391, 11.655, -13.667], [2.223, 8.077, -13.588], [-3.179, 4.546, -13.566], [1.515, 5.94, -13.438], [-4.335, 9.977, -12.646], [3.253, 6.428, -12.46], [-3.309, 6.494, -12.425], [-2.234, 2.888, -12.36], [-2.939, 12.385, -12.154], [0.342, 1.726, -12.152], [-1.861, 8.86, -12.145], [-0.798, 5.226, -11.91], [-5.777, 7.862, -10.857], [1.402, 7.739, -10.717], [2.318, 3.726, -10.539], [-4.82, 4.298, -10.582], [-3.381, 7.058, -9.212], [-0.335, 6.02, -9.165], [-2.113, 4.008, -8.261], [2.15, 8.29, -8.169], [-2.151, 11.538, -8.342], [-6.512, 7.251, -8.328], [1.955, 4.746, -8.109], [-0.179, 10.656, -6.883], [-0.224, 7.893, -7.022], [-4.282, 10.664, -6.944], [-4.367, 8.044, -6.831], [0.105, 3.4, -6.786], [0.028, 0.782, -6.9], [0.0, 7.088, -4.391], [0.0, 4.424, -4.391], [-4.346, 7.088, -4.391], [-4.346, 4.424, -4.391], [-4.346, 14.177, -4.391], [-4.346, 11.513, -4.391], [-2.173, 3.544, -3.136], [2.173, 7.968, -3.136], [-2.173, 10.633, -3.136], [-2.173, 7.968, -3.136], [-6.519, 10.633, -3.136], [-6.519, 7.968, -3.136], [2.173, 7.088, -0.627], [2.173, 4.424, -0.627], [-2.173, 7.088, -0.627], [-2.173, 4.424, -0.627], [-6.519, 7.088, -0.627], [-2.173, 11.513, -0.627], [0.0, 3.544, 0.627], [0.0, 0.879, 0.627], [0.0, 10.633, 0.627], [0.0, 7.968, 0.627], [-4.346, 10.633, 0.627], [-4.346, 7.968, 0.627], [-4.346, 14.177, 3.136], [-4.346, 11.513, 3.136], [0.0, 7.088, 3.136], [0.0, 4.424, 3.136], [-4.346, 7.088, 3.136], [-4.346, 4.424, 3.136], [-6.519, 10.633, 4.391], [-6.519, 7.968, 4.391], [-2.173, 3.544, 4.391], [2.173, 7.968, 4.391], [-2.173, 10.633, 4.391], [-2.173, 7.968, 4.391], [-6.52, 6.938, 6.834], [-2.163, 11.392, 6.929], [2.198, 7.061, 6.903], [2.251, 4.391, 7.022], [-2.193, 7.092, 6.888], [-2.246, 4.387, 6.927], [-0.035, 3.344, 7.772], [-4.42, 7.998, 8.03], [0.031, 7.94, 8.175], [0.065, 0.781, 8.22], [-4.239, 10.638, 8.43], [-4.402, 3.597, 8.674], [-4.399, 6.031, 9.837], [-0.413, 6.276, 10.128], [-3.636, 11.224, 10.979], [0.205, 0.55, 10.931], [-1.22, 3.912, 11.101], [-2.404, 7.622, 11.249], [-5.724, 6.595, 12.421], [0.952, 6.598, 12.414], [1.888, 2.989, 12.485], [-0.232, 10.089, 12.545], [-4.274, 8.981, 12.707], [-3.162, 5.362, 12.705], [-5.312, 12.446, 12.772], [-2.043, 1.878, 12.794], [-1.47, 5.861, 13.782], [3.29, 7.291, 13.947], [-4.318, 10.843, 13.942], [-2.131, 3.775, 13.958], [-3.252, 7.257, 13.976], [-2.656, 9.415, 13.944], [-3.693, 12.948, 13.958], [-1.13, 7.919, 14.071], [0.017, 4.383, 14.096], [-0.464, 2.314, 14.043], [-2.139, 11.482, 14.139], [-7.586, 7.938, 14.18], [-5.298, 8.614, 14.677], [-4.25, 5.087, 14.663], [1.251, 8.592, 14.685], [2.274, 5.063, 14.686], [0.042, 6.34, 15.362], [-6.467, 6.338, 15.411], [-1.07, 9.871, 15.412], [1.131, 2.802, 15.431], [-3.341, 3.4, 15.744], [-5.483, 10.494, 15.804], [-4.381, 6.958, 15.808], [2.138, 6.95, 15.829], [-2.167, 7.606, 16.068], [-3.256, 11.154, 16.074], [-0.005, 0.516, 16.104], [-1.083, 4.068, 16.065], [-4.316, 8.918, 16.88], [3.291, 5.362, 16.884], [-2.152, 1.835, 16.873], [-3.224, 5.352, 16.851], [-1.058, 6.019, 17.287], [-2.15, 9.566, 17.298], [-3.236, 13.111, 17.315], [0.024, 2.485, 17.311], [-0.032, 10.183, 17.657], [-5.476, 6.645, 17.679], [-6.563, 10.196, 17.677], [1.04, 6.639, 17.672], [-2.175, 11.488, 18.402], [-7.621, 7.947, 18.42], [-0.009, 4.399, 18.402], [-1.085, 7.945, 18.383], [1.068, 8.576, 18.78], [-4.367, 5.036, 18.77], [-5.464, 8.588, 18.783], [2.149, 5.037, 18.796], [-2.207, 5.66, 19.154], [-3.307, 9.222, 19.168], [-4.396, 12.772, 19.181], [-1.135, 2.136, 19.172], [-4.349, 6.978, 19.877], [-5.457, 10.52, 19.916], [2.158, 6.972, 19.915], [-3.252, 3.437, 19.865], [-1.153, 4.045, 20.271], [-2.242, 7.594, 20.239], [-3.338, 11.144, 20.262], [-0.088, 0.515, 20.287], [-0.083, 8.244, 20.695], [-5.505, 4.704, 20.68], [-6.62, 8.269, 20.702], [0.994, 4.705, 20.716], [-2.211, 9.546, 21.436], [-3.336, 13.106, 21.493], [-0.076, 2.46, 21.541], [-1.132, 6.011, 21.491]]}}], "notes_on_the_results": {"notes": ["in cells 1 and 2 the two interfaces together are rich in the semiconductor's anions, as the search could choose among a face's endings and add atoms; a real contact with fewer to draw on could have another barrier", "at electron barriers under 0.16 eV the Fermi level is inside r²SCAN's own conduction band, whose electrons may hold the barrier up", "in all of its cells the two crystals have mixed, so the interface isn't abrupt: the barrier there is that of the mixed layer found, and not of the contact's own crystal and face, and the interface energy includes the heat of that reaction, as far as this thin cell and short search let it go", "the search could add or remove atoms at the chemical potentials given, as if from a reservoir, and the interface energy includes what that gained; had the two crystals been their only source, with pure elements left over, the same cells would give 0.28 J/m², or less if those elements reacted in turn", "the calculated gap is 0.2 to 0.4 eV narrower than the measured one"]}, "run_times": ["structure search with the learned potential PET-MAD, 3 runs (179 to 195 atoms): 1,032 to 1,784 s each on 16 vCPUs (AMD EPYC).", "r²SCAN relaxation in our DFT code, 2 runs (179 to 195 atoms): 440 to 625 s each on 16 vCPUs (Intel Xeon).", "r²SCAN single point in our DFT code (195 atoms): 249 s on 60 vCPUs (AMD EPYC).", "r²SCAN single point in our DFT code (179 atoms): 233 s on 16 vCPUs (AMD EPYC)."]}